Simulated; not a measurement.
{"material": "PtSSe on PbFI", "family": "stacked monolayers of unlike semiconductors", "design": {"first": "PbFI", "second": "PtSSe"}, "what": "The band offsets of one monolayer on another. The barrier for an electron is the second sheet's conduction edge less the first's, and for a hole the first's valence edge less the second's. Where a sheet's two faces are of different elements, the one named last faces the other sheet. A polar sheet's free structure may be given either way up. No sheet's stability was tested. Structures are Cartesian, in Å.", "method": "Each free sheet is relaxed in r²SCAN+rVV10 within its structure type, after a rough relaxation in PBEsol. Its band edges against the vacuum are HSE06's, with r²SCAN's shift by spin–orbit coupling. A slightly strained common cell, relaxed in r²SCAN+rVV10, adds the dipole that joining makes. It stands for a twisted or incommensurate stack, on which the spacing and binding depend. The sheets' mixing of states and screening of each other are left out, as are excitons, and an alloy is one ordered cell. All is in VASP, without spin polarisation.", "check_against_measurements": {"summary": "No barrier for electrons was scored against a measurement in this family. Five between dichalcogenides of Mo, W or Pt were missed by 0.07 eV on average (Baranowski 2017, Li 2021, Catanzaro 2023, Zhao 2024, Zhang 2025). The one that was found for another sheet, from MoS₂ into BN, is converted from two measurements for holes that disagree (Xing 2020, Huberich 2026), and the calculation is 1.3 eV under their mean. The barrier for holes failed its check, mostly through doubtful measurements that it missed by up to 2.8 eV, as from WSe₂ into SnS₂ (Zribi 2019). It was 0.4 to 0.5 eV too small into BN from three dichalcogenides (Ulstrup 2019, Sushko 2020, Magorrian 2022), and 0.4 too large from MoSe₂ into PbI₂ (Xiao 2020). From WS₂ into GaS it is 0.97 eV, against 0.58 for stoichiometric GaS and 0.92 for a sulphur-poor film (Lu 2021). The least change below is a guess from those misses. No binding energy was checked.", "properties": {"barrier for electrons": {"bar": "unchecked", "least_change_taken_as_resolved": "0.6 eV"}}, "failed": {"barrier for holes": "an error in a change of 1.12 eV, against a bar of 0.35 and 1.07 for predicting no change, mostly through three doubtful measurements among nine"}}, "caution": "Some of these results are doubtful; see the notes after them.", "first": {"name": "PbFI", "formula": "PbIF", "structure_type": "square, like PbFCl", "edges_against_the_facing_vacuum_eV": {"r2SCAN": {"valence": -6.856, "conduction": -4.096}, "HSE06": {"valence": -7.173, "conduction": -3.957}, "HSE06_with_spin_orbit_shift": {"valence": -6.892, "conduction": -4.119}}, "edges_in_this_cell's_zone": ["0.31 Å⁻¹ from Γ", "Γ"], "gap_eV": 2.774, "least_direct_gap_eV": 3.157, "vacuum_rise_from_far_to_facing_side_eV": 0.0, "before_relaxing": {"symbols": ["I", "Pb", "F", "F", "Pb", "I"], "cell": [[3.944, 0.0, 0.0], [0.0, 3.944, 0.0], [0.0, 0.0, 20.2392]], "positions": [[0.0, 1.972, 7.0], [1.972, 0.0, 8.89], [0.0, 0.0, 10.1196], [1.972, 1.972, 10.1196], [0.0, 1.972, 11.3492], [1.972, 0.0, 13.2392]]}, "relaxed": {"symbols": ["I", "Pb", "F", "F", "Pb", "I"], "cell": [[4.173174, 0.0, 0.0], [0.0, 4.173174, 0.0], [0.0, 0.0, 20.123695]], "positions": [[0.0, 2.086587, 7.0], [2.086587, 0.0, 8.608933], [0.0, 0.0, 10.061847], [2.086587, 2.086587, 10.061847], [0.0, 2.086587, 11.514761], [2.086587, 0.0, 13.123695]]}}, "second": {"name": "PtSSe", "formula": "PtSeS", "structure_type": "octahedra, like CdI₂", "edges_against_the_facing_vacuum_eV": {"r2SCAN": {"valence": -5.9, "conduction": -4.115}, "HSE06": {"valence": -6.179, "conduction": -3.911}, "HSE06_with_spin_orbit_shift": {"valence": -6.042, "conduction": -3.931}}, "edges_in_this_cell's_zone": ["Γ", "0.45 Å⁻¹ from Γ"], "gap_eV": 2.111, "least_direct_gap_eV": 2.29, "vacuum_rise_from_far_to_facing_side_eV": -0.744, "before_relaxing": {"symbols": ["S", "Pt", "Se"], "cell": [[3.4463, 0.0, 0.0], [-1.72315, 2.984583, 0.0], [0.0, 0.0, 16.970596]], "positions": [[-0.0, 1.989722, 7.0], [0.0, 0.0, 8.359818], [1.72315, 0.994861, 9.970596]]}, "relaxed": {"symbols": ["S", "Pt", "Se"], "cell": [[3.606292, 0.0, 0.0], [-1.803146, 3.12314, 0.0], [0.0, 0.0, 16.576884]], "positions": [[-0.0, 2.082093, 7.0], [-0.0, 0.0, 8.224162], [1.803146, 1.041047, 9.576884]]}}, "alignment": "type II, with electrons in PbFI and holes in PtSSe, 1.80 eV apart", "barriers_from_first_into_second_eV": {"electron": 0.313, "hole": -0.976}, "stack": {"principal_strains": [[0.002, -0.0168], [0.0177, -0.002]], "spacing_A": 3.631, "rigid_binding_meV_per_A2": 11.69, "rise_of_second_sheet_by_the_dipole_eV": 0.125, "before_relaxing": {"symbols": ["I", "Pb", "F", "F", "Pb", "I", "I", "Pb", "F", "F", "Pb", "I", "I", "Pb", "F", "F", "Pb", "I", "I", "Pb", "F", "F", "Pb", "I", "I", "Pb", "F", "F", "Pb", "I", "I", "Pb", "F", "F", "Pb", "I", "I", "Pb", "F", "F", "Pb", "I", "I", "Pb", "F", "F", "Pb", "I", "I", "Pb", "F", "F", "Pb", "I", "I", "Pb", "F", "F", "Pb", "I", "S", "Pt", "Se", "S", "Pt", "Se", "S", "Pt", "Se", "S", "Pt", "Se", "S", "Pt", "Se", "S", "Pt", "Se", "S", "Pt", "Se", "S", "Pt", "Se", "S", "Pt", "Se", "S", "Pt", "Se", "S", "Pt", "Se", "S", "Pt", "Se", "S", "Pt", "Se", "S", "Pt", "Se", "S", "Pt", "Se"], "cell": [[13.100062, 0.0, 0.0], [0.248191, 13.09771, 0.0], [0.0, 0.0, 26.174579]], "positions": [[6.10599, 11.133054, 7.0], [3.461159, 9.823283, 8.608933], [4.153391, 11.787939, 10.061847], [5.413759, 9.168397, 10.061847], [6.10599, 11.133054, 11.514761], [3.461159, 9.823283, 13.123695], [10.01119, 9.823283, 7.0], [7.366358, 8.513512, 8.608933], [8.05859, 10.478168, 10.061847], [9.318958, 7.858626, 10.061847], [10.01119, 9.823283, 11.514761], [7.366358, 8.513512, 13.123695], [0.816327, 8.513512, 7.0], [11.271558, 7.203741, 8.608933], [11.963789, 9.168397, 10.061847], [0.124096, 6.548855, 10.061847], [0.816327, 8.513512, 11.514761], [11.271558, 7.203741, 13.123695], [4.721527, 7.203741, 7.0], [2.076695, 5.89397, 8.608933], [2.768927, 7.858626, 10.061847], [4.029295, 5.239084, 10.061847], [4.721527, 7.203741, 11.514761], [2.076695, 5.89397, 13.123695], [8.626726, 5.89397, 7.0], [5.981895, 4.584199, 8.608933], [6.674126, 6.548855, 10.061847], [7.934494, 3.929313, 10.061847], [8.626726, 5.89397, 11.514761], [5.981895, 4.584199, 13.123695], [12.531926, 4.584199, 7.0], [9.887094, 3.274428, 8.608933], [10.579326, 5.239084, 10.061847], [11.839694, 2.619542, 10.061847], [12.531926, 4.584199, 11.514761], [9.887094, 3.274428, 13.123695], [3.337063, 3.274428, 7.0], [0.692232, 1.964657, 8.608933], [1.384464, 3.929313, 10.061847], [2.644831, 1.309771, 10.061847], [3.337063, 3.274428, 11.514761], [0.692232, 1.964657, 13.123695], [7.242263, 1.964657, 7.0], [4.597431, 0.654886, 8.608933], [5.289663, 2.619542, 10.061847], [6.550031, 0.0, 10.061847], [7.242263, 1.964657, 11.514761], [4.597431, 0.654886, 13.123695], [11.147462, 0.654886, 7.0], [8.750822, 12.442825, 8.608933], [9.194862, 1.309771, 10.061847], [10.703422, 11.787939, 10.061847], [11.147462, 0.654886, 11.514761], [8.750822, 12.442825, 13.123695], [2.200791, 12.442825, 7.0], [12.656021, 11.133054, 8.608933], [0.0, 0.0, 10.061847], [1.508559, 10.478168, 10.061847], [2.200791, 12.442825, 11.514761], [12.656021, 11.133054, 13.123695], [11.235592, 8.319687, 19.174579], [12.718731, 9.774988, 17.950417], [10.691974, 10.357108, 16.597695], [10.29607, 4.826964, 19.174579], [11.779209, 6.282265, 17.950417], [9.752453, 6.864385, 16.597695], [9.356549, 1.334241, 19.174579], [10.839688, 2.789542, 17.950417], [8.812931, 3.371662, 16.597695], [8.665218, 10.939229, 19.174579], [10.148357, 12.39453, 17.950417], [8.1216, 12.97665, 16.597695], [7.725696, 7.446506, 19.174579], [9.208835, 8.901807, 17.950417], [7.182078, 9.483927, 16.597695], [6.786175, 3.953783, 19.174579], [8.269314, 5.409084, 17.950417], [6.242557, 5.991204, 16.597695], [5.846653, 0.46106, 19.174579], [7.329792, 1.916361, 17.950417], [5.303035, 2.498482, 16.597695], [5.155322, 10.066048, 19.174579], [6.638461, 11.521349, 17.950417], [4.611704, 12.103469, 16.597695], [4.2158, 6.573325, 19.174579], [5.698939, 8.028626, 17.950417], [3.672183, 8.610746, 16.597695], [3.276279, 3.080603, 19.174579], [4.759418, 4.535903, 17.950417], [2.732661, 5.118024, 16.597695], [2.584948, 12.68559, 19.174579], [3.819896, 1.043181, 17.950417], [1.793139, 1.625301, 16.597695], [1.645426, 9.192867, 19.174579], [3.128565, 10.648168, 17.950417], [1.101809, 11.230289, 16.597695], [0.705905, 5.700145, 19.174579], [2.189044, 7.155446, 17.950417], [13.262348, 7.737566, 16.597695], [12.866444, 2.207422, 19.174579], [1.249522, 3.662723, 17.950417], [12.322827, 4.244843, 16.597695], [12.175114, 11.812409, 19.174579], [0.31, 0.17, 17.950417], [11.383305, 0.75212, 16.597695]]}, "relaxed": {"symbols": ["I", "Pb", "F", "F", "Pb", "I", "I", "Pb", "F", "F", "Pb", "I", "I", "Pb", "F", "F", "Pb", "I", "I", "Pb", "F", "F", "Pb", "I", "I", "Pb", "F", "F", "Pb", "I", "I", "Pb", "F", "F", "Pb", "I", "I", "Pb", "F", "F", "Pb", "I", "I", "Pb", "F", "F", "Pb", "I", "I", "Pb", "F", "F", "Pb", "I", "I", "Pb", "F", "F", "Pb", "I", "S", "Pt", "Se", "S", "Pt", "Se", "S", "Pt", "Se", "S", "Pt", "Se", "S", "Pt", "Se", "S", "Pt", "Se", "S", "Pt", "Se", "S", "Pt", "Se", "S", "Pt", "Se", "S", "Pt", "Se", "S", "Pt", "Se", "S", "Pt", "Se", "S", "Pt", "Se", "S", "Pt", "Se", "S", "Pt", "Se"], "cell": [[13.100062, 0.0, 0.0], [0.248191, 13.09771, 0.0], [0.0, 0.0, 26.355026]], "positions": [[6.105873, 11.132849, 7.000435], [3.459756, 9.822793, 8.618588], [4.154516, 11.78871, 10.083414], [5.413167, 9.16821, 10.09166], [6.104089, 11.13386, 11.54337], [3.45904, 9.840419, 13.166826], [10.010603, 9.823172, 7.000145], [7.367319, 8.513692, 8.619133], [8.057019, 10.477244, 10.083292], [9.318365, 7.855353, 10.089496], [10.015224, 9.825253, 11.545705], [7.367888, 8.495108, 13.158897], [0.816581, 8.513227, 7.0], [11.271812, 7.203325, 8.619429], [11.963563, 9.168254, 10.082083], [0.124057, 6.551245, 10.088677], [0.813163, 8.510962, 11.547049], [11.278242, 7.203861, 13.174156], [4.721532, 7.203632, 7.000394], [2.075428, 5.893802, 8.619852], [2.770543, 7.859305, 10.08251], [4.030226, 5.239073, 10.091745], [4.721144, 7.202958, 11.543497], [2.067967, 5.908919, 13.158804], [8.626193, 5.893766, 7.000207], [5.98231, 4.584395, 8.617546], [6.672508, 6.547251, 10.083468], [7.932713, 3.9273, 10.090776], [8.628804, 5.896384, 11.545136], [5.979256, 4.573196, 13.173876], [12.531943, 4.583951, 7.000041], [9.887553, 3.273841, 8.620094], [10.579136, 5.239893, 10.082308], [11.839808, 2.619594, 10.087846], [12.530156, 4.583027, 11.546798], [9.901202, 3.271117, 13.160244], [3.337215, 3.274373, 7.00019], [0.691635, 1.96477, 8.619856], [1.385394, 3.928866, 10.081671], [2.646218, 1.310976, 10.091029], [3.337413, 3.272271, 11.544786], [0.679416, 1.970088, 13.164517], [7.241969, 1.9644, 7.000309], [4.596747, 0.654633, 8.617256], [5.289372, 2.61906, 10.083801], [6.548224, -0.000481, 10.091509], [7.241164, 1.966685, 11.544242], [4.596578, 0.660675, 13.177458], [11.147103, 0.654743, 7.000078], [8.751621, 12.442538, 8.62027], [9.194068, 1.3102, 10.082555], [10.703771, 11.785489, 10.088072], [11.149572, 0.655465, 11.546226], [8.761234, 12.43009, 13.151539], [2.201069, 12.442658, 7.000034], [12.655969, 11.133083, 8.619405], [6e-06, -0.000934, 10.081408], [1.509307, 10.480938, 10.089797], [2.199391, 12.439953, 11.546272], [12.649326, 11.132927, 13.175499], [11.231335, 8.310055, 19.332528], [12.71864, 9.775449, 18.12304], [10.696727, 10.365805, 16.785929], [10.293003, 4.818197, 19.337562], [11.779248, 6.280946, 18.118568], [9.753063, 6.871624, 16.792805], [9.35184, 1.328173, 19.343609], [10.837521, 2.788913, 18.124099], [8.81078, 3.382349, 16.805161], [8.661382, 10.93313, 19.34405], [10.147388, 12.396055, 18.12822], [8.121503, 12.995504, 16.813183], [7.721066, 7.440609, 19.34838], [9.208774, 8.9019, 18.131808], [7.18841, 9.503926, 16.81034], [6.776079, 3.94961, 19.355026], [8.267653, 5.409799, 18.140587], [6.253691, 6.006797, 16.803218], [5.835366, 0.454217, 19.354285], [7.326188, 1.919722, 18.14737], [5.313568, 2.509501, 16.800868], [5.145183, 10.055811, 19.351907], [6.635805, 11.522528, 18.145446], [4.622751, 12.106068, 16.800377], [4.205458, 6.564671, 19.350187], [5.699356, 8.02783, 18.142885], [3.68576, 8.611215, 16.804323], [3.267736, 3.070807, 19.343018], [4.760218, 4.536561, 18.139519], [2.749556, 5.121989, 16.805741], [2.574655, 12.674356, 19.341695], [3.821128, 1.04028, 18.135202], [1.813759, 1.630608, 16.799839], [1.630918, 9.184667, 19.342758], [3.128792, 10.644208, 18.13623], [1.122357, 11.240234, 16.791917], [0.690597, 5.690134, 19.337404], [2.187264, 7.154004, 18.136028], [0.178924, 7.749464, 16.785494], [12.855001, 2.196433, 19.33643], [1.248735, 3.659725, 18.130086], [12.333576, 4.253318, 16.781287], [12.166192, 11.803702, 19.335869], [0.30959, 0.16822, 18.127321], [11.391823, 0.761713, 16.782763]]}}, "notes_on_the_results": {"warnings": ["One barrier is too near zero for this method to settle the type of alignment."]}, "run_times": ["r²SCAN+rVV10 relaxation of a free sheet in VASP, on 8×8 k-points (6 atoms): 1,431 s on 16 vCPUs (AMD EPYC).", "r²SCAN and HSE06 bands of a free sheet in VASP, on 12×12 k-points (6 atoms): 859 s on 16 vCPUs (AMD EPYC).", "r²SCAN bands of a free sheet with spin–orbit coupling in VASP, on 24×24 k-points (6 atoms): 965 s on 16 vCPUs (AMD EPYC).", "r²SCAN+rVV10 relaxation of a free sheet in VASP, on 9×9 k-points (3 atoms): 334 s on 16 vCPUs (Intel Xeon).", "r²SCAN and HSE06 bands of a free sheet in VASP, on 18×18 k-points (3 atoms): 274 s on 16 vCPUs (AMD EPYC).", "r²SCAN bands of a free sheet with spin–orbit coupling in VASP, on 36×36 k-points (3 atoms): 374 s on 16 vCPUs (Intel Xeon).", "r²SCAN+rVV10 search for the stack's spacing in VASP, on 2×2 k-points (105 atoms): 4,404 s on 60 vCPUs (Intel Xeon).", "r²SCAN+rVV10 relaxation of the stack in VASP, on 2×2 k-points (105 atoms): 2,456 s on 60 vCPUs (Intel Xeon).", "r²SCAN+rVV10 energy and dipole of the stack in VASP, on 2×2 k-points (105 atoms): 1,917 s on 60 vCPUs (AMD EPYC).", "r²SCAN+rVV10 energy and dipole of the stack's lower sheet in VASP, on 2×2 k-points (60 atoms): 1,004 s on 60 vCPUs (AMD EPYC).", "r²SCAN+rVV10 energy and dipole of the stack's upper sheet in VASP, on 2×2 k-points (45 atoms): 592 s on 60 vCPUs (AMD EPYC)."]}